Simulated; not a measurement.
{"formula": "Fe4Te3Se", "space_group": "Cmm2", "property": "band gap", "method": {"name": "HSE06, without phonons or spin–orbit coupling, but for the values that name the coupling", "program": "dft", "known_error": "In our tests on 44 magnetic insulators of 3d metals, HSE06 missed the measured gap, mostly an edge of absorption, by 0.7 eV on average, and was usually too wide."}, "notes": ["Whether the gap is direct is judged in the zone of the magnetic cell, which is twice as large as the crystal's primitive cell and folds its bands.", "HSE06 can open a false gap in a magnetic chalcogenide, pnictide or intermetallic compound of V, Cr, Fe, Co or Ni that is really a metal, or make a real gap far too wide: in one of our tests three times the measured one.", "That is with the moments along c, and is only an estimate, since a magnet's band edges may be other states in the two methods.", "The remaining notes are on the crystal's structure and ground state.", "In square sheets of Fe in tetrahedra, r²SCAN gives moments that are too large, and often a gap. Real crystals with such sheets are mostly metals, with smaller moments or, as in FeSe and LiFeAs, no magnetic order.", "r²SCAN+rVV10 can choose the wrong magnetic order, or give one to a crystal that really has none."], "structure": {"cell": {"a": 5.472, "b": 5.824, "c": 12.073}, "sites": [["Fe", "4c", 0.25, 0.25, 0], ["Fe", "4c", 0.25, 0.25, 0.4825], ["Te", "2a", 0, 0, 0.1386], ["Te", "2a", 0, 0, 0.6215], ["Te", "2b", 0, 0.5, 0.861], ["Se", "2b", 0, 0.5, 0.3675]], "relaxed_in": "r²SCAN+rVV10", "starting_structure": "a calculated one from the Materials Project"}, "values": {"band_gap_eV": 1.35, "gap_type": "indirect, but nearly direct", "least_direct_gap_eV": 1.37, "band_gap_with_spin_orbit_eV": 1.35}, "ground_state": {"method": "r²SCAN+rVV10", "program": "dft", "energy_above_hull_meV_per_atom": 1, "band_gap_eV": 0.41, "band_gap_with_spin_orbit_eV": 0.41, "magnetic_order": "antiferromagnetic"}, "notes_on_the_results": {"notes": ["HSE06 was started in more than one way, since it can stay in whichever state of an open shell it begins with.", "The run that is given began from a filling of the orbitals that a search in PBEsol+U had found, with a U on the d or f orbitals in its semilocal first stage alone.", "It ends 4.8 meV per atom below the state that HSE06 reaches from r²SCAN+rVV10's moments alone, on the same structure.", "Its run allowed the orbitals less symmetry than the structure, which wasn't relaxed in that state.", "If they have broken that symmetry, a distortion would probably widen the gap, and an edge may lie at only some of the k-points that the structure makes equivalent.", "HSE06's band edges weren't sought beyond its k-mesh and the semilocal bands' valleys, so the gap may be narrower.", "Spin–orbit coupling doesn't change the gap in r²SCAN+rVV10 on this structure, and so is taken not to change HSE06's.", "The coupling changes the ground state's gap by at most a third, and on average narrows its direct gaps by under a third of the least one, so the bands are taken not to be inverted by it.", "The remaining notes are on the crystal's structure and ground state.", "The crystal's relaxation began in space group P4mm with 8 atoms in the primitive cell, and didn't keep that symmetry."]}, "run_times": {"this_property": ["HSE06 single point with band energies (16 atoms, 18 k-points, bands at 10 k-points, spin-polarised): 59 s on 16 vCPUs (AMD EPYC).", "PBEsol+U single point (16 atoms, 8 k-points, spin-polarised): 13 s on 4 vCPUs (Intel Xeon).", "PBEsol+U single point, 3 runs (16 atoms, 8 k-points, spin-polarised): 5 to 13 s each on 16 vCPUs (Intel Xeon), summing to 30 s.", "PBEsol+U search for the lowest filling of the orbitals (16 atoms, 8 k-points, spin-polarised, light settings): 2.7 min on 4 vCPUs (Intel Xeon).", "PBEsol+U single point, 2 runs (16 atoms, 8 k-points, spin-polarised): 98 s to 2.0 min each on 16 vCPUs (Intel Xeon).", "PBEsol+U single point, with its SCF unconverged (16 atoms, 8 k-points, spin-polarised): 64 s on 16 vCPUs (Intel Xeon).", "HSE06 single point with band energies, 2 runs (16 atoms, 18 k-points, spin-polarised): 30 min (bands at 1 k-point) and 37 min (bands at 10 k-points) on 16 vCPUs (Intel Xeon).", "Together these used 20 vCPU-hours."]}}